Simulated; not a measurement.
{"formula": "RbNaPdSb2", "space_group": "Cmcm", "property": "orbital make-up of the electronic states", "method": {"name": "r²SCAN+rVV10, with Löwdin's projections of the states", "program": "our DFT code", "known_error": "In our tests on 61 crystals, our DFT code and VASP agreed within 0.05 eV on a centre and 1 point on a share nine times in ten, but another choice of orbitals often changes a share by 10 to 60% of itself, and typically moves a centre by 0.1 eV, or by 0.3 for an early metal's d and 0.7 for a metal's p."}, "notes": ["Our DFT code projects the states on free atoms' orbitals, made orthogonal by Löwdin's method, and our own script averages over energy, so counts and shares are approximate.", "A shell's centre is the mean energy of the middle 80% of its filled states, over all its element's atoms, and its marks are the means around their 10% and 90% points. Its count includes its share of the bonds, so a formally empty shell has one too.", "Energies are from the Fermi level, and states are counted down to −12 eV, or −17 for Rb 4p, Sb 5s and Sb 5p. A shell may have gaps between its marks, so its centre is a mean and needn't be a level. Weight in a distant band can pull a mark far out, and the centre too.", "Densities of states are of both spins, and are converged to about 5%, except beside narrow peaks and in dips. Those at the Fermi level are averaged over about 0.1 eV, so beside a steep edge they take in its tail.", "The empty d shell of Rb isn't projected on, though those of Ca, Sr and Ba are. So the other atoms' figures take in part of that weight, and can read up to about a fifth higher than they would beside one of those three.", "The rest of the states lies in shells that aren't named, such as most elements' outer s, or in no orbital, as between the atoms. Most metals' empty p shells aren't projected on, so their neighbours' counts and shares take in part of that weight.", "These states are calculated without spin–orbit coupling, which would split Rb 4p and Sb 5p."], "structure": {"cell": {"a": 6.128, "b": 17.194, "c": 5.725}, "sites": [["Rb", "4c", 0, 0.2015, 0.25], ["Na", "4c", 0, 0.5648, 0.25], ["Pd", "4a", 0, 0, 0], ["Sb", "8g", 0.2604, 0.903, 0.25]], "relaxed_in": "r²SCAN+rVV10", "starting_structure": "a calculated one, made by putting other elements into a structure from the Materials Project or the Crystallography Open Database and relaxing it with the learned potential PET-OMat"}, "values": {"filled_shells": {"Rb 4p": {"electrons_per_atom": 6.0, "centre_eV": -12.31, "lower_mark_eV": -12.4, "upper_mark_eV": -12.2}, "Pd 4d": {"electrons_per_atom": 9.4, "centre_eV": -2.86, "lower_mark_eV": -4.3, "upper_mark_eV": -1.5}, "Sb 5s": {"electrons_per_atom": 1.7, "centre_eV": -9.21, "lower_mark_eV": -10.7, "upper_mark_eV": -4.7}, "Sb 5p": {"electrons_per_atom": 3.8, "centre_eV": -2.46, "lower_mark_eV": -5.4, "upper_mark_eV": -0.7}}, "states_at_the_fermi_level_per_eV_per_atom": 0.21, "mean_states_per_eV_per_atom_in_ranges_from_the_fermi_level": {"−1.5 to 0 eV": 0.49, "−0.3 to 0 eV": 0.24, "0 to 0.3 eV": 0.21, "0 to 1.5 eV": 0.29}, "shares_at_the_fermi_level_percent": {"Sb 5p": 53, "Pd 4d": 34, "Sb 5s": 3, "the rest": 10}, "states_at_the_fermi_level_per_eV_per_atom_of_its_element": {"Pd 4d": 0.37, "Sb 5s": 0.016, "Sb 5p": 0.28}}, "ground_state": {"method": "r²SCAN+rVV10", "program": "our DFT code", "energy_above_hull_meV_per_atom": 48, "magnetic_order": "none"}, "notes_on_the_results": {"notes": ["Within 1.5 eV of the Fermi level the density of states, per eV and atom and averaged over about 0.1 eV, is highest (0.81) at −1.25 eV. Within 1.5 eV of the Fermi level it is lowest (0.20) at +0.30 eV."]}, "run_times": {"this_property": ["Our DFT code, r²SCAN+rVV10 single point with density of states (10 atoms, 6×6×6 k-mesh, 12×12×12 k-mesh for the density of states): 24 s on 16 vCPUs (AMD EPYC)."]}}